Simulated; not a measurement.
{"formula": "YCuIn", "space_group": "P-62m", "property": "surface energy and work function", "of": {"face": "(1 0 -1 0)", "termination": "half a plane of YCuIn, with In at 1.65 Å beneath it as cut"}, "method": {"name": "r²SCAN on a slab", "program": "dft", "known_error": "In our r²SCAN tests, work functions were 0.2 eV too low on average and up to 0.7 (37 faces of 16 crystals), and five elements' mean surface energies within 21% of measurement; compounds' are untested."}, "notes": ["The surface stress is rough: in our test on one face of a metal, it went from 0.8 to 1.9 N/m with the mesh and the thickness.", "The cut leaves half of one plane on each side, and a face that ends in a whole plane can have very different values.", "The cut breaks 13.8 Y–Cu (2.98 to 3.07 Å), 13.8 Y–In (3.31 Å), 10.3 Cu–In (2.72 to 2.83 Å) and 6.9 In–In (3.31 Å) bonds per nm², for the two new faces together.", "The slab is bare and stoichiometric. A learned potential (PET-OMat) chose its cut and starting positions, from which r²SCAN relaxed it. A reconstruction may have been missed, and no other thickness was tried."], "values": {"surface_energy_J_per_m2": 1.41, "work_function_eV": 3.91, "tensile_surface_stress_averaged_over_directions_N_per_m": 0.8, "outer_atoms_move_out_from_slab_middle_A": {"In": 0.09, "Cu": -0.24, "Y": -0.24}}, "structure": {"cell": {"a": 7.488, "c": 3.878}, "sites": [["Y", "3f", 0.4096, 0, 0], ["Cu", "1a", 0, 0, 0], ["Cu", "2d", "1/3", "2/3", 0.5], ["In", "3g", 0.7449, 0, 0.5]], "relaxed_in": "r²SCAN", "starting_structure": "a calculated one from the Materials Project", "slab": {"atoms": 36, "thickness_A": 13.0, "surface_cell": {"a": 3.88, "b": 14.98, "gamma": 90.0}}}, "ground_state": {"method": "r²SCAN", "program": "dft", "energy_above_hull_meV_per_atom": 0, "magnetic_order": "none"}, "notes_on_the_results": {"notes": ["Another cut of this face gives 1.4 J/m², as the mean of its two sides."]}, "run_times": {"this_property": ["The learned potential PET-OMat, first guess at the structure, which DFT may not use (9 atoms): 8 s on 4 vCPUs (Intel Xeon).", "The learned potential PET-OMat, screening and relaxations of candidate slabs, 3 runs (at most 112 atoms): from 24 s (1 face) to 2.5 min (10 faces) on 16 vCPUs, summing to 3.5 min.", "r²SCAN relaxation in a fixed cell (36 atoms, 25 k-points, cell with vacuum, 5 steps): 88 s on 16 vCPUs (Intel Xeon).", "r²SCAN single point, 4 runs: from 34 s (9 atoms, 1,088 k-points) to 3.1 min (36 atoms, 49 k-points, cell with vacuum) on 4 vCPUs, summing to 6.8 min.", "r²SCAN relaxation in a fixed cell, 3 runs (cell with vacuum): from 22 s (27 atoms, 25 k-points, 5 steps) to 59 s (36 atoms, 30 k-points, 4 steps) on 16 vCPUs (AMD EPYC), summing to 1.9 min.", "r²SCAN single point, 4 runs: from 24 s (27 atoms, 64 k-points, cell with vacuum) to 82 s (36 atoms, 56 k-points, cell with vacuum) on 16 vCPUs (AMD EPYC), summing to 3.2 min.", "Together these used 3.1 vCPU-hours.", "These runs were for 4 cuts of its faces together."]}}